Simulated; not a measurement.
{"formula": "NbPd2Pt9", "space_group": "P4/mmm", "property": "electric field gradients and quadrupole couplings", "method": {"name": "r²SCAN", "program": "our DFT code", "known_error": "These runs use's own PAW data, which differ from the ground state's."}, "notes": ["The gradients are for atoms at rest. Vzz is the tensor's principal value of largest size. A coupling is the size of eQVzz/h, for the isotope's tabulated quadrupole moment Q (Stone, IAEA, INDC(NDS)-0833, 2021). A site's number counts its element's sites in the structure's order.", "Spin–orbit coupling is left out, which can move the gradients at and beside Pt. In our tests it moved some heavy elements' by next to nothing, and Bi's in Bi₂Se₃ by over half."], "caution": "Some of these results are doubtful; see the notes after them.", "structure": {"cell": {"a": 3.948, "c": 11.805}, "sites": [["Nb", "1a", 0, 0, 0], ["Pd", "2g", 0, 0, 0.3353], ["Pt", "1c", 0.5, 0.5, 0], ["Pt", "2e", 0, 0.5, 0.5], ["Pt", "2h", 0.5, 0.5, 0.3317], ["Pt", "4i", 0, 0.5, 0.1629]], "relaxed_in": "r²SCAN", "starting_structure": "a calculated one from the Alexandria database"}, "values": {"sites": {"Nb": {"Vzz_1e21_V_per_m2": -1.95, "asymmetry": 0.0, "isotope": "93Nb", "quadrupole_coupling_size_MHz": 15.1, "highest_NQR_line_MHz": 2.52}, "Pd": {"Vzz_1e21_V_per_m2": -1.72, "asymmetry": 0.0, "isotope": "105Pd", "quadrupole_coupling_size_MHz": 27.4, "highest_NQR_line_MHz": 8.22}, "Pt1": {"Vzz_1e21_V_per_m2": -8.5, "asymmetry": 0.0, "Vzz_axis": "along c"}, "Pt2": {"Vzz_1e21_V_per_m2": 4.21, "asymmetry": 0.62, "Vzz_axis": "at right angles to c"}, "Pt3": {"Vzz_1e21_V_per_m2": 3.71, "asymmetry": 0.0, "Vzz_axis": "along c"}, "Pt4": {"Vzz_1e21_V_per_m2": -3.66, "asymmetry": 0.53, "Vzz_axis": "at right angles to c"}}}, "ground_state": {"method": "r²SCAN", "program": "our DFT code", "energy_above_hull_meV_per_atom": 32, "magnetic_order": "none"}, "notes_on_the_results": {"notes": ["At Pt2, a coarser mesh of k-points changes the gradient by 8%.", "At Pt3, a coarser mesh of k-points changes the gradient by 13%.", "At Pt4, a coarser mesh of k-points changes the gradient by 10%.", "By Löwdin's projections in our DFT code, Pt1's d orbitals hold 8.90 electrons, and dxy + dx²−y² − (dxz + dyz)/2 − dz² is −0.03, with z along the axis of Vzz; Pt2's d orbitals hold 8.97 electrons, and dxy + dx²−y² − (dxz + dyz)/2 − dz² is +0.08, with z along the axis of Vzz; Pt3's d orbitals hold 8.96 electrons, and dxy + dx²−y² − (dxz + dyz)/2 − dz² is +0.08, with z along the axis of Vzz. These counts move charge from anions to cations, so they compare only between sites with like neighbours, and to about 0.03 electron. A positive imbalance makes Vzz more positive, but uneven p orbitals, which aren't counted, often outweigh it.", "The gradient at Pd, Pt1, Pt2, Pt3 and Pt4 is what is left of large parts that cancel. In our repeats of gradients over 0.3 × 10²¹ V/m² that passed our other checks, our DFT code's and VASP's sizes differed by over a quarter at 3 of 36 sites of Pd.", "At Nb and Pd, a coarser mesh of k-points may change the gradient by up to a quarter, or by 0.04 × 10²¹ V/m² where it is small.", "We haven't compared a gradient at Pt1, Pt2, Pt3 and Pt4 with measurement, so the known error doesn't cover it."]}, "run_times": {"this_property": ["Our DFT code, r²SCAN single point with electric field gradients (12 atoms, 1,014 k-points): 50 s on 4 vCPUs (Intel Xeon).", "Our DFT code, r²SCAN single point with electric field gradients on a coarser k-mesh as a check (12 atoms, 486 k-points): 45 s on 4 vCPUs (Intel Xeon).", "Our DFT code, r²SCAN single point (12 atoms, 486 k-points): 51 s on 4 vCPUs (Intel Xeon).", "Together these used 9.7 vCPU-minutes."]}}